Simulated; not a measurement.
{"material": "amorphous In₂O₃", "defect": "La in place of In", "method": "These results are calculated by density functional theory, in the hybrid HSE06 unless a key names another functional. The film is modelled by 6 periodic cells, with no surface, which were chosen from 8 for a low energy and a wide gap. First the learned potential PET-MAD-S 1.6 quenched them from the melt at about 60 K/ps, with springs to keep hot anions from pairing. r²SCAN then aged each by keeping whichever of over 100 local disturbances lowered it, and r²SCAN+rVV10 relaxed it to zero stress. Plain r²SCAN then relaxed its atoms once more. Each site is a random In atom of a cell. The film only relaxes about the defect, and isn't melted or annealed with it, so an impurity that was there during growth may be bonded otherwise. Our plane-wave PAW DFT code relaxed each charge at fixed volume and spin, first in r²SCAN (500 eV) from distorted starts and from the neighbouring charges' structures, and then in HSE06 (450 eV) from the best of those, at the k-point (¼, ¼, ¼), with Γ too for the band edges. Spin–orbit coupling and zero-point motion are left out. Charged cells have Kumagai and Oba's correction, and vertical levels that of Gake et al., both in our own code, with the film's dielectric constants from perturbation theory in r²SCAN, at Γ in one to three of its cells.", "known_error": "In our tests, mostly on vacancies, H and main-group guests in oxides and nitrides, a site's thermodynamic level in HSE06 moved by 0.05 eV in VASP at the same structures (root mean square), by 0.2 in a cell four times as large, and by 0.2 with 60% more starts, which moved a mean of six sites by 0.1. Most hardly moved, and a few by 1 eV or more. Those starts moved HSE06's vertical levels by 0.4 eV, and formation energies in both HSE06 and r²SCAN by 0.2, apart from two sites in Si₃N₄. Where we compared them, HSE06's gaps of such cells lay from about 1.5 eV under measured ones (SiO₂ and AlN) to about 1 over (Nb₂O₅), so whether a level near an edge is in a real film's gap isn't settled.", "check_against_measurements": "In HSE06, eleven vertical levels in amorphous oxides were 0.9 eV from measured absorption, photoemission and detrapping energies (root mean square), which misses our bar of 0.6, though an absorption also has the attraction that these leave out. The error in a change was 1.2 eV, against 2.1 for predicting none. HSE06's thermodynamic levels in two silicate glasses failed against redox potentials in melts: under 80% of pairs were in order, and changes were worse than predicting none. A melt compensates each charge and these cells don't, and the errors follow the defect's charge, by about 1 eV for each unit.", "definitions": "A level is the Fermi level at which two relaxed charges are equal in energy, whatever barrier lies between them. A vertical level keeps the atoms of its first charge, and has no attraction between electron and hole. Each method's edges are its own highest filled and lowest empty levels of the same cell with nothing added. They can be tail states, and they and the film's own traps can lie on the miscoordinated atoms that a fast quench leaves. U is the level at which a charge gains an electron less that at which it loses one. It is given only at sites where every carrier is on or beside the defect, and the spin on the La changes in both steps with no bond between anions made or broken, so its mean needn't be the difference of the mean levels. A carrier counts as spread if under about half of it lies in a sphere of 15 atoms' volume. So small a cell can't hold a shallow, hydrogen-like state. A state with no unpaired electron is spin-restricted. Each method has its own state of each charge, which is the lowest that it found, except that one with a spread carrier has to be 0.7 eV lower to count, and one with a carrier trapped elsewhere 0.5 eV. Charges that weren't tried can be lower, as the film itself can trap further carriers. A bond is any contact within 0.45 Å of the covalent radii's sum that no third atom bridges at over 80°. Formation energies have the Fermi level at the method's own valence edge, and exchange atoms with double hcp La and tetragonal In. They leave out what the glass itself gained, where undoing the defect shows a gain. If the La held all the change, its formal valence would be the charge plus 3. An atom's spin or share is that in its Voronoi cell.", "charges_tried": ["+1", "0", "−1"], "site": "6 of 6", "place_angstrom": [1.18, 4.99, 9.66], "bonds_of_the_In_that_was_there_in_r2scan": "O at 2.08, O at 2.19, O at 2.22, O at 2.22, O at 2.29, O at 2.31 Å", "the_host_cells_atoms_by_number_of_bonds_in_r2scan": {"In": {"4": 2, "5": 14, "6": 26}, "O": {"3": 18, "4": 45}}, "structure_before_relaxing_made_from_the_r2scan_host": {"lattice_angstrom": [[11.259, -0.035, -0.654], [-0.027, 11.028, 0.091], [-0.638, 0.089, 11.024]], "positions_angstrom": {"In1": [0.72, 10.88, 9.2], "In2": [7.15, 8.45, 10.65], "In3": [4.49, 6.58, 10.65], "In4": [0.12, 1.04, 3.7], "In5": [6.17, 4.48, 4.5], "In6": [6.63, -0.08, 4.91], "In7": [7.61, 6.42, 7.94], "In8": [10.41, 7.83, 2.29], "In9": [8.27, 10.17, 2.39], "In10": [10.81, 8.02, 9.07], "In11": [3.63, 9.6, 10.62], "In12": [7.71, 7.74, 4.87], "In13": [8.23, 2.53, 2.06], "In14": [1.79, 7.67, 4.61], "In15": [1.99, 6.27, 1.59], "In16": [2.97, 4.67, 5.1], "In17": [6.49, 0.82, 10.46], "In18": [0.87, 2.53, 6.79], "In19": [9.32, 2.75, 8.66], "In20": [5.06, 8.12, 2.64], "In21": [4.71, 7.29, 5.83], "In22": [-0.7, 5.95, 6.53], "In23": [1.87, 10.05, 2.02], "In24": [1.62, 2.41, 0.79], "In25": [3.01, 10.61, 6.04], "In26": [4.08, 4.63, 8.11], "In27": [4.63, 3.55, 1.15], "In28": [5.5, 9.62, 8.06], "In29": [9.04, 2.07, 5.19], "In30": [2.17, 7.76, 7.84], "In31": [10.31, 10.77, -0.1], "In32": [6.56, 4.09, 10.12], "In33": [7.63, 5.96, 1.83], "In34": [10.71, 9.65, 5.24], "In35": [3.25, 1.99, 3.69], "In36": [8.71, 10.1, 7.73], "In37": [10.16, 5.12, -0.29], "In38": [6.27, 1.98, 7.12], "In39": [0.11, 4.35, 3.65], "In40": [3.28, 1.84, 8.97], "In41": [5.28, 0.47, 1.94], "O42": [10.8, 5.76, 1.65], "O43": [1.98, 3.65, 8.28], "O44": [2.46, 2.71, 5.44], "O45": [6.4, 7.57, 1.16], "O46": [0.03, 9.66, 11.04], "O47": [4.36, 3.42, 9.99], "O48": [8.71, 8.06, 8.79], "O49": [2.01, 0.73, 7.52], "O50": [0.33, 6.61, 8.25], "O51": [1.97, 5.71, 3.6], "O52": [1.72, 1.25, 10.27], "O53": [8.78, 3.69, 0.42], "O54": [10.75, 9.52, 7.48], "O55": [9.86, 0.67, 8.89], "O56": [3.73, 7.26, 1.06], "O57": [8.85, 0.79, 0.81], "O58": [7.88, 0.71, 6.55], "O59": [6.47, 7.98, 6.83], "O60": [3.58, 1.78, 1.6], "O61": [7.17, 2.28, 9.05], "O62": [5.83, 5.66, 8.89], "O63": [2.01, 9.12, 9.42], "O64": [6.0, 6.63, 4.13], "O65": [10.35, 10.03, 3.13], "O66": [0.6, 0.63, 1.64], "O67": [1.29, 2.82, 2.88], "O68": [7.2, 10.22, 9.25], "O69": [0.07, 6.41, 10.91], "O70": [4.99, 0.82, 3.92], "O71": [8.54, 7.45, 2.99], "O72": [7.96, 0.91, 3.56], "O73": [4.39, 3.87, 3.46], "O74": [1.46, 9.16, 6.14], "O75": [-1.11, 3.02, 7.43], "O76": [10.92, 0.86, 5.14], "O77": [4.58, 0.19, 9.49], "O78": [11.7, 4.45, 5.03], "O79": [3.84, 8.84, 7.1], "O80": [8.66, 9.43, 5.66], "O81": [3.89, 9.91, 1.58], "O82": [-0.4, 3.61, 10.58], "O83": [6.63, 9.36, 3.66], "O84": [3.76, 8.4, 4.26], "O85": [5.19, 0.07, 6.49], "O86": [10.0, 2.68, 3.29], "O87": [10.95, 7.44, 4.43], "O88": [6.58, 10.27, 0.96], "O89": [7.65, 4.31, 3.07], "O90": [8.5, 6.41, -0.04], "O91": [9.36, 9.09, 0.81], "O92": [2.63, 6.5, 6.2], "O93": [7.21, 3.11, 5.65], "O94": [1.22, 8.18, 2.58], "O95": [2.67, 4.4, 0.62], "O96": [8.54, 6.17, 6.06], "O97": [4.43, 2.69, 7.41], "O98": [2.13, 0.1, 3.97], "O99": [5.13, 8.39, 9.74], "O100": [6.36, 2.08, 1.05], "O101": [3.0, 6.17, 9.16], "O102": [8.54, 4.75, 8.85], "O103": [4.83, 5.14, 6.11], "O104": [6.05, 4.98, 0.72], "La105": [1.18, 4.99, 9.66]}}, "gap_in_hse06_ev": 1.91, "gap_in_r2scan_ev": 0.88, "levels": [{"charges": "+1/0", "above_valence_edge_in_hse06_ev": 0.66, "below_conduction_edge_in_hse06_ev": 1.25, "above_valence_edge_in_r2scan_ev": -0.01, "notes_on_hse06": ["Here a carrier lies mainly on the film's atoms beyond the defect's first neighbours at charge +1, in a trap that the film has anyway or that the defect made."]}, {"charges": "0/−1", "above_valence_edge_in_hse06_ev": null, "below_conduction_edge_in_hse06_ev": null, "notes_on_hse06": ["Here there is no value, as a carrier is spread over the cell at charge −1."]}], "states_in_hse06": [{"charge": "+1", "unpaired_electrons": 1, "carriers": "some trapped elsewhere in the film", "lowest_of_the_charges_tried_at_fermi_levels": "below 0.66 eV", "formation_energy_in_r2scan_ev": -4.34, "correction_included_in_hse06_ev": 0.23, "bonds_of_the_added_La": "O at 2.23, O at 2.45, O at 2.46, O at 2.46, O at 2.46, O at 2.48 Å", "atoms_with_most_spin": [{"atom": "O47", "spin": 0.59, "from_the_added_atom_angstrom": 3.8, "bonds": "In at 2.20, In at 2.24, In at 2.25 Å"}, {"atom": "O97", "spin": 0.39, "from_the_added_atom_angstrom": 4.6, "bonds": "In at 1.99, In at 2.11, In at 2.12 Å"}], "unpaired_electrons_tried_in_either_method": [1], "starts": {"HSE06": 3, "r²SCAN": 14}, "largest_force_ev_per_angstrom": 0.018, "relaxed_positions_of_atoms_that_moved_over_0.15_angstrom": {"In27": [4.63, 3.59, 1.4], "In33": [7.61, 5.84, 1.73], "In38": [6.42, 1.91, 7.15], "O43": [2.2, 3.57, 8.07], "O47": [4.54, 3.34, 9.75], "O50": [0.29, 6.74, 8.15], "O52": [1.6, 1.47, 10.15], "O53": [8.63, 3.89, 0.56], "O71": [8.56, 7.21, 2.99], "O75": [-0.98, 2.96, 7.55], "O82": [-0.56, 3.5, 10.85], "O89": [7.44, 4.25, 3.01], "O97": [4.64, 2.7, 7.6], "O104": [5.93, 4.9, 0.56], "La105": [1.02, 4.82, 9.5]}}, {"charge": "0", "unpaired_electrons": 0, "lowest_of_the_charges_tried_at_fermi_levels": "above 0.66 eV", "formation_energy_in_r2scan_ev": -4.35, "bonds_of_the_added_La": "O at 2.23, O at 2.44, O at 2.46, O at 2.46, O at 2.46, O at 2.56 Å", "unpaired_electrons_tried_in_either_method": [0], "starts": {"HSE06": 1, "r²SCAN": 8}, "largest_force_ev_per_angstrom": 0.012, "relaxed_positions_of_atoms_that_moved_over_0.15_angstrom": {"In27": [4.52, 3.63, 1.22], "In32": [6.33, 3.96, 10.26], "O43": [2.12, 3.61, 8.06], "O47": [4.21, 3.48, 10.03], "O50": [0.3, 6.79, 8.19], "O52": [1.63, 1.44, 10.16], "O62": [5.98, 5.49, 8.86], "O69": [-0.04, 6.52, 11.02], "O75": [-1.03, 2.86, 7.54], "O82": [-0.56, 3.45, 10.86], "O102": [9.05, 4.9, 8.72], "La105": [0.97, 4.83, 9.53]}}, {"charge": "−1", "unpaired_electrons": 1, "carriers": "some spread over the cell", "bonds_of_the_added_La": "O at 2.23, O at 2.44, O at 2.46, O at 2.46, O at 2.46, O at 2.55 Å", "atoms_with_most_spin": [{"atom": "In25", "spin": 0.03, "from_the_added_atom_angstrom": 6.7, "bonds": "O at 2.11, O at 2.17, O at 2.19, O at 2.22, O at 2.30 Å"}], "unpaired_electrons_tried_in_either_method": [1], "starts": {"HSE06": 2, "r²SCAN": 9}, "largest_force_ev_per_angstrom": 0.011, "relaxed_positions_of_atoms_that_moved_over_0.15_angstrom": {"In27": [4.51, 3.63, 1.22], "In32": [6.33, 3.96, 10.27], "O43": [2.13, 3.61, 8.06], "O47": [4.21, 3.49, 10.03], "O50": [0.3, 6.78, 8.18], "O52": [1.62, 1.45, 10.16], "O62": [5.98, 5.5, 8.88], "O69": [-0.04, 6.52, 11.01], "O75": [-1.02, 2.88, 7.54], "O82": [-0.57, 3.45, 10.86], "O97": [4.57, 2.7, 7.49], "O102": [9.04, 4.9, 8.72], "La105": [0.97, 4.83, 9.52]}}]}